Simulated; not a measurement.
{"formula": "Ag2Mn3Br8", "space_group": "R-3m", "property": "magnetic ground state among collinear orders", "method": {"name": "r²SCAN+U+rVV10 (U = 1.7 eV on Mn)", "program": "dft", "known_error": "On oxides and halides with a U in our tests, it told rightly whether a magnet has a net moment or is an antiferromagnet in 158 of 184, missed measured ordered moments by 0.3 μB on average, and gave an order to 10 of 11 that really have none. Its competing phases and elements may have used any of our builds. Put on one zero, their energies agreed within 0.13 meV per atom in nine of ten, but about one magnetic run in fifty ended in another state."}, "notes": ["The moments are spins alone, and a site's is that within a sphere whose radius is about 0.4 of its atom's shortest bond.", "A label such as Br1 counts that element's sites, in the structure's order.", "In our tests on five chlorides and bromides, the gap in r²SCAN with a U was up to 1.5 eV too narrow."], "caution": "Some of these results are doubtful; see the notes after them.", "structure": {"cell": {"a": 7.713, "c": 20.293}, "sites": [["Ag", "6c", 0, 0, 0.3362], ["Mn", "9d", 0.5, 0, 0.5], ["Br", "6c", 0, 0, 0.0919], ["Br", "18h", 0.1632, 0.8368, 0.2426]], "relaxed_in": "r²SCAN+U+rVV10 (U = 1.7 eV on Mn)", "starting_structure": "a calculated one, made by putting other elements into a structure from the Materials Project or the Crystallography Open Database and relaxing it with the learned potential PET-OMat"}, "values": {"magnetic_order": "antiferromagnetic", "kind_of_order_is_decided_in_this_method": true, "net_moment_μB_per_formula_unit": 0.0, "site_moments_μB": {"Mn": [4.56, -4.56], "Br1": [0.06, -0.06], "Br2": [0.04, -0.04]}, "list_of_orders": [{"order": "the ground state's order (spins opposed in none of the Mn–Mn pairs at 3.86 Å, none at 6.68 Å and all at 7.12 Å)", "energy_meV_per_magnetic_atom": -1.2}, {"order": "parallel spins", "energy_meV_per_magnetic_atom": 0}, {"order": "spins opposed in 2/3 of the Mn–Mn pairs at 3.86 Å, 1/3 at 6.68 Å and 1/3 at 7.12 Å", "energy_meV_per_magnetic_atom": 0.2}, {"order": "spins opposed in 2/3 of the Mn–Mn pairs at 3.86 Å, 2/3 at 6.68 Å and 1/3 at 7.12 Å", "energy_meV_per_magnetic_atom": 1.1}]}, "ground_state": {"method": "r²SCAN+U+rVV10", "program": "dft", "energy_above_hull_meV_per_atom": 34}, "notes_on_the_results": {"notes": ["By their coarse meshes of k-points, the list's energies can be several meV off.", "Spins are parallel out to 6.68 Å, and opposed in all of the Mn–Mn pairs at 7.12 Å and in none at 7.71 Å. The spins form alternating (001) layers, 6.8 Å apart.", "This is the lowest state found from five collinear starts. The list's distances and energies, per Mn, are from rougher runs with fewer k-points, on the structure relaxed from parallel spins. With the full k-points, and relaxed only where that promised a gain, this state lies 1.2 meV per Mn below parallel spins. Relaxing this order promised next to no gain, so its structure is the one to which the parallel start relaxed. The list leaves out further states, from +1.2 up."]}}